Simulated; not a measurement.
{"formula": "Ca3V2O8", "space_group": "C2/m", "property": "effective masses", "method": {"name": "r²SCAN without spin–orbit coupling or phonons, as the bare bands' conductivity masses, averaged over each edge's carriers at 300 K", "program": "The DFT code and BoltzTraP2 26.3.1"}, "notes": ["A carrier's mass is the harmonic mean over directions.", "The distance to the next band is the least at one k-point, among the states within 0.1 eV of the edge.", "Coordinates of k are in the reciprocal axes of the conventional cell.", "The remaining notes are on the crystal's structure and ground state.", "In our tests on thirteen oxides of pentavalent V, the gap in r²SCAN was from 13% narrower than the measured one to 30% wider, and more often wider."], "caution": "Some of these results are doubtful; see the notes after them.", "values": {"electron_mass_mₑ": 2.5, "electron_masses_by_direction_mₑ": {"at 9° from the normal to the bc plane": 2.0, "at 9° from c": 2.7, "along b": 3.0}, "electron_density_of_states_mass_mₑ": 3.8, "effective_density_of_conduction_states_at_300_K_per_cm3": 1.8e+20, "conduction_bottom_at": "zone-boundary point k = (0.5, 0.5, 0)", "distance_to_the_next_conduction_band_eV": 0.28, "hole_mass_mₑ": 3.2, "hole_masses_by_direction_mₑ": {"along b": 2.1, "at 8° from c": 2.5, "at 8° from the normal to the bc plane": 19}, "hole_density_of_states_mass_mₑ": 5.5, "effective_density_of_valence_states_at_300_K_per_cm3": 3.2e+20, "valence_top_at": "near k = (0.41, 0, −0.53)", "distance_to_the_next_valence_band_eV": 0.06}, "structure": {"cell": {"a": 9.819, "b": 5.498, "c": 6.838, "beta": 114.37}, "sites": [["Ca", "2a", 0, 0, 0], ["Ca", "4i", 0.1763, 0, 0.5851], ["V", "4i", 0.3943, 0, 0.2079], ["O", "4i", 0.2577, 0, 0.3055], ["O", "4i", 0.3177, 0, 0.9387], ["O", "8j", -0.0013, 0.2407, 0.2947]], "relaxed_in": "r²SCAN", "starting_structure": "a calculated one from the Materials Project"}, "ground_state": {"method": "r²SCAN", "program": "dft", "energy_above_hull_meV_per_atom": 0, "magnetic_order": "none"}, "notes_on_the_results": {"on_the_method": {"known_error": "We have no test on bands as narrow as its holes', whose masses depend strongly on the functional, and whose real carriers often hop as small polarons, while in our tests the electrons' masses of 12 semiconductors were 8% off HSE06's."}}, "run_times": {"this_property": ["r²SCAN single point with band energies, 5 runs (13 atoms, 60 k-points): from 6 s (bands at 106 k-points) to 22 s (bands at 320 k-points) on 16 vCPUs, summing to 62 s.", "r²SCAN single point with band energies (13 atoms, 60 k-points, bands at 1 k-point): 11 s on 4 vCPUs (Intel Xeon).", "BoltzTraP2, band interpolation and Boltzmann transport (13 atoms, 9 bands, 450 irreducible k-points): 16 s on 4 vCPUs (AMD EPYC).", "Together these used 18 vCPU-minutes."]}}